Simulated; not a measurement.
{"layers_of": "CO", "formula": "CO", "series": "Only the coverage changes.", "face": "Ir(100)", "about": "Part of a network of reactions for the thermal atomic layer deposition of Ir on itself. The slab was cut from the crystal at rev-vdW-DF2's lattice (a = 3.859 Å), and is 7.7 Å thick, with its lowest 60% of atoms held. In rev-vdW-DF2 its surface energy is 22% above that of the lowest face that was tried, (111). In rev-vdW-DF2's tests of this slab with Cl, CO and an adatom, a finer k-mesh than the energies' moved an energy of adsorption by up to 0.009 eV (0.5%), a wider cell (where the site was the same) by 0.02 eV (0.9%), and more held layers by 0.06 eV (3.3%), where the percentages are of those energies' mean size. This face is as it was cut. A real clean Ir(100) takes on a denser, nearly hexagonal top layer, which many adsorbates undo, and which wasn't calculated.", "method": "Plane-wave PAW DFT in our DFT code. rev-vdW-DF2 made the structures and vibrations, from starts that learned potentials proposed, and r²SCAN+rVV10, optB88-vdW and RPBE are single points on those structures. optB88-vdW is close kin to rev-vdW-DF2, so their agreement shows little. RPBE has no dispersion, so it binds large fragments too weakly, to the slab and to each other. A star marks what is adsorbed. Energies are electronic, with no zero-point energy unless they say so. PET-MAD ran with D3 dispersion. The slab is Ir80, with its lowest 48 atoms held, in a cell of 1.19 nm² by 25 Å, with a dipole correction. Its k-mesh is 2×2 shifted for structures and 3×3 shifted for energies, which are extrapolated from a Gaussian smearing of 0.2 eV. Each energy had a search for lower electronic states. rev-vdW-DF2's also tested for a magnet, and the other methods have spin only where it found one. Each layer is the lowest that was found with every copy whole and touching the slab, and with no atom of the slab over about 1.8 Å from its site. It has to repeat with the cell, so an order that doesn't fit is missed. Copies may not come within bonding distance, of about 1.25 single bonds, except by metal, Si or B atoms, or as bare P. Nothing here tests a layer against breaking up, or against a compound of the film.", "known_errors": ["Against 9 binding energies of H, O and small molecules on Ru, Rh and Ir, derived from measurements, the mean absolute error was 0.33 eV (29% of the mean size) in rev-vdW-DF2, 0.49 (43%) in r²SCAN+rVV10, 0.33 (29%) in optB88-vdW and 0.29 (25%) in RPBE. In rev-vdW-DF2, all of them were too strong. RPBE's error is mostly that of NH₃ and two alkanes, which it binds too weakly or not at all. In rev-vdW-DF2, 7 differences between them of over 0.2 eV (0.61 on average) were 25% off, and 100% had the right sign. So rev-vdW-DF2 missed our pass mark (0.2 eV and 25%, with differences under 50% off and 85% right in sign). Trends between faces are barely tested. No measured case had a halogen, a precursor or a large ligand, or was on Mo or a compound.", "Against the 7 densest layers seen in vacuum on Ru and Rh, the mean absolute error was 0.10 of a layer (17% of the mean size) in rev-vdW-DF2, 0.14 (23%) in r²SCAN+rVV10, 0.10 (17%) in optB88-vdW and 0.08 (14%) in RPBE. Ours end where one more molecule binds by under 30 kT, partly at assumed temperatures, and Cl's and Br's were 56% and 31% too dense in rev-vdW-DF2, though slow sticking may limit the measured ones. Against 2 measured falls of binding with coverage on Ru, the mean absolute error was 0.18 eV (41% of the mean size) in rev-vdW-DF2, 0.15 (34%) in r²SCAN+rVV10, 0.18 (40%) in optB88-vdW and 0.07 (16%) in RPBE. So rev-vdW-DF2 met our pass mark (20% in the layers, and 0.2 eV and 50% in the falls). No measured case was of a large ligand, or on Mo or a compound.", "For 42 random fragments and faces, a search twice as long from another seed differed by 0.010 eV a copy on average over 216 counts (4% of their mean change with coverage), and 0.24 at worst, where no atom of the slab had moved by over 0.8 Å. Where one had, it was 0.037 eV a copy on average over 69 counts (11% of their mean change with coverage), and 0.23 at worst.", "In 54 random cases with no spin in the narrower cells, VASP's r²SCAN+rVV10 gave the changes in a copy's mean energy with coverage within 0.011 eV of this program's on average (2.4% of their mean size), and 0.05 eV at worst."], "search": "At each count the learned potential PET-MAD began 48 to 96 relaxations, of ordered and random arrangements and of changes to the lowest. Another learned potential also ranked the lowest, with short anneals. DFT relaxed up to 4 of each count, and a lower one may exist.", "reaction": "CO(g) → CO*", "how_to_read": "A further copy's energy is the mean for those added since the row before. Structures have z from the clean slab's highest atom. Only the last listed copy vibrates, with everything else still, and it needn't be a typical one.", "clean_face_in_rev-vdW-DF2": {"sides_Å": [[10.91, 0.0], [0.0, 10.91]], "repeats_of_its_smallest_cell": 16, "work_function_eV": 5.81, "highest_atoms_Å": "Ir 1.36 1.36 -1.82; Ir 1.36 4.09 -1.82; Ir 1.36 6.82 -1.82; Ir 1.36 9.55 -1.82; Ir 4.09 1.36 -1.82; Ir 4.09 4.09 -1.82; Ir 4.09 6.82 -1.82; Ir 4.09 9.55 -1.82; Ir 6.82 1.36 -1.82; Ir 6.82 4.09 -1.82; Ir 6.82 6.82 -1.82; Ir 6.82 9.55 -1.82; Ir 9.55 1.36 -1.82; Ir 9.55 4.09 -1.82; Ir 9.55 6.82 -1.82; Ir 9.55 9.55 -1.82; Ir 0.00 0.00 0.00; Ir 0.00 2.73 0.00; Ir 0.00 5.46 0.00; Ir 0.00 8.19 0.00; Ir 2.73 0.00 0.00; Ir 2.73 2.73 0.00; Ir 2.73 5.46 0.00; Ir 2.73 8.19 0.00; Ir 5.46 0.00 0.00; Ir 5.46 2.73 0.00; Ir 5.46 5.46 0.00; Ir 5.46 8.19 0.00; Ir 8.19 0.00 0.00; Ir 8.19 2.73 0.00; Ir 8.18 5.46 0.00; Ir 8.19 8.19 0.00"}, "layers": [{"copies": 1, "per_nm²": 0.8, "each_further_copy_eV": {"rev-vdW-DF2": -2.24, "r²SCAN+rVV10": -2.48, "optB88-vdW": -2.2, "RPBE": -1.87, "range": "0.61 eV, 28% of their mean size (0.28 eV without RPBE)", "signs": "agree"}, "in_rev-vdW-DF2": {"copies_by_their_bonds": {"C to 1 Ir": 1}, "bonds_to_the_slab_Å": {"C–Ir": "1.86"}, "mean_bader_charge_e": -0.13, "work_function_eV": 5.89, "largest_move_of_a_slab_atom_Å": 0.16, "the_last_copy's_wavenumbers_cm-1": "41 42 396 396 481 2000", "structure_Å": "C 5.44 8.19 2.02; O 5.43 8.19 3.17"}}, {"copies": 4, "per_nm²": 3.4, "each_further_copy_eV": {"rev-vdW-DF2": -2.31, "r²SCAN+rVV10": -2.55, "optB88-vdW": -2.27, "RPBE": -1.93, "range": "0.62 eV, 27% of their mean size (0.28 eV without RPBE)", "signs": "agree"}, "mean_of_all_copies_eV": {"rev-vdW-DF2": -2.29, "r²SCAN+rVV10": -2.53, "optB88-vdW": -2.26, "RPBE": -1.91}, "in_rev-vdW-DF2": {"copies_by_their_bonds": {"C to 1 Ir": 4}, "bonds_to_the_slab_Å": {"C–Ir": "1.86"}, "to_the_nearest_other_copy_Å": "3.84 to 3.85", "mean_bader_charge_e": -0.13, "work_function_eV": 6.12, "largest_move_of_a_slab_atom_Å": 0.15, "the_last_copy's_wavenumbers_cm-1": "43 46 398 402 483 1995", "structure_Å": "C 5.46 5.45 2.01; O 5.47 5.45 3.17; C 2.73 8.19 2.01; O 2.73 8.19 3.17; C 0.00 10.92 2.01; O 0.00 10.92 3.17; C 8.18 2.73 2.01; O 8.18 2.74 3.17"}}, {"copies": 8, "per_nm²": 6.7, "each_further_copy_eV": {"rev-vdW-DF2": -2.34, "r²SCAN+rVV10": -2.59, "optB88-vdW": -2.31, "RPBE": -1.92, "range": "0.67 eV, 29% of their mean size (0.28 eV without RPBE)", "signs": "agree"}, "mean_of_all_copies_eV": {"rev-vdW-DF2": -2.32, "r²SCAN+rVV10": -2.56, "optB88-vdW": -2.29, "RPBE": -1.92}, "in_rev-vdW-DF2": {"copies_by_their_bonds": {"C to 1 Ir": 8}, "bonds_to_the_slab_Å": {"C–Ir": "1.86"}, "to_the_nearest_other_copy_Å": "3.83 to 3.86", "mean_bader_charge_e": -0.13, "work_function_eV": 6.39, "largest_move_of_a_slab_atom_Å": 0.15, "the_last_copy's_wavenumbers_cm-1": "46 46 406 406 486 1993", "structure_Å": "C 5.45 5.46 2.00; O 5.45 5.46 3.16; C 5.47 -0.01 2.00; O 5.48 -0.01 3.16; C 2.73 8.18 2.00; O 2.73 8.18 3.16; C 0.00 5.45 2.00; O 0.01 5.45 3.16; C -0.01 10.90 2.00; O -0.02 10.90 3.16; C 8.18 2.73 2.00; O 8.18 2.74 3.16; C 2.73 2.72 2.00; O 2.73 2.72 3.16; C 8.19 8.16 2.00; O 8.19 8.14 3.16"}}, {"copies": 10, "per_nm²": 8.4, "each_further_copy_eV": {"rev-vdW-DF2": -1.83, "r²SCAN+rVV10": -2.05, "optB88-vdW": -1.74, "RPBE": -1.09, "range": "0.96 eV, 57% of their mean size (0.31 eV without RPBE)", "signs": "agree"}, "mean_of_all_copies_eV": {"rev-vdW-DF2": -2.22, "r²SCAN+rVV10": -2.46, "optB88-vdW": -2.18, "RPBE": -1.75}, "in_rev-vdW-DF2": {"copies_by_their_bonds": {"C to 1 Ir": 8, "C to 2 Ir": 2}, "bonds_to_the_slab_Å": {"C–Ir": "1.86 to 2.07"}, "to_the_nearest_other_copy_Å": "2.89 to 3.58", "mean_bader_charge_e": -0.14, "work_function_eV": 6.59, "largest_move_of_a_slab_atom_Å": 0.24, "the_last_copy_is_bonded": "C to 1 Ir", "the_last_copy's_wavenumbers_cm-1": "59 77 389 407 475 1988", "structure_Å": "C 8.27 9.63 1.66; O 8.30 9.77 2.83; C 8.25 2.77 1.99; O 8.29 2.79 3.14; C 5.33 5.06 1.94; O 5.27 4.87 3.08; C 2.29 8.18 1.95; O 2.08 8.17 3.09; C 0.22 0.12 1.97; O 0.34 0.20 3.12; C 8.25 6.74 1.67; O 8.26 6.60 2.83; C 0.21 5.33 1.98; O 0.31 5.25 3.12; C 5.43 8.24 1.97; O 5.42 8.26 3.12; C 2.67 2.73 1.99; O 2.63 2.73 3.15; C 5.38 11.40 1.93; O 5.36 11.64 3.06"}}, {"copies": 12, "per_nm²": 10.1, "each_further_copy_eV": {"rev-vdW-DF2": -1.87, "r²SCAN+rVV10": -2.09, "optB88-vdW": -1.77, "RPBE": -1.09, "range": "1.00 eV, 59% of their mean size (0.32 eV without RPBE)", "signs": "agree"}, "mean_of_all_copies_eV": {"rev-vdW-DF2": -2.16, "r²SCAN+rVV10": -2.4, "optB88-vdW": -2.11, "RPBE": -1.64}, "in_rev-vdW-DF2": {"copies_by_their_bonds": {"C to 1 Ir": 8, "C to 2 Ir": 4}, "bonds_to_the_slab_Å": {"C–Ir": "1.87 to 2.05"}, "to_the_nearest_other_copy_Å": "3.23 to 3.24", "mean_bader_charge_e": -0.15, "work_function_eV": 6.74, "largest_move_of_a_slab_atom_Å": 0.11, "the_last_copy_is_bonded": "C to 1 Ir", "the_last_copy's_wavenumbers_cm-1": "73 88 395 415 473 1999", "structure_Å": "C 8.19 1.37 1.59; O 8.19 1.36 2.77; C 8.18 5.12 1.95; O 8.18 4.97 3.09; C 5.46 6.82 1.59; O 5.46 6.82 2.77; C 2.73 5.12 1.95; O 2.73 4.97 3.09; C 10.92 3.07 1.95; O 10.92 3.23 3.09; C 8.19 8.53 1.95; O 8.19 8.68 3.09; C 2.73 8.53 1.95; O 2.73 8.68 3.09; C 0.00 10.57 1.95; O 0.00 10.42 3.09; C 10.91 6.82 1.59; O 10.91 6.82 2.77; C 2.73 1.36 1.59; O 2.73 1.36 2.77; C 5.46 10.57 1.95; O 5.46 10.42 3.09; C 5.46 3.07 1.95; O 5.46 3.23 3.09"}}, {"copies": 14, "per_nm²": 11.8, "each_further_copy_eV": {"rev-vdW-DF2": -1.23, "r²SCAN+rVV10": -1.48, "optB88-vdW": -1.18, "RPBE": -0.36, "range": "1.12 eV, 105% of their mean size (0.30 eV without RPBE)", "signs": "agree"}, "mean_of_all_copies_eV": {"rev-vdW-DF2": -2.03, "r²SCAN+rVV10": -2.27, "optB88-vdW": -1.98, "RPBE": -1.46}, "in_rev-vdW-DF2": {"copies_by_their_bonds": {"C to 1 Ir": 10, "C to 2 Ir": 4}, "bonds_to_the_slab_Å": {"C–Ir": "1.86 to 2.05"}, "to_the_nearest_other_copy_Å": "2.84 to 3.28", "mean_bader_charge_e": -0.14, "work_function_eV": 6.76, "largest_move_of_a_slab_atom_Å": 0.19, "the_last_copy_is_bonded": "C to 2 Ir", "the_last_copy's_wavenumbers_cm-1": "172 229 380 420 462 1836", "structure_Å": "C 3.00 7.91 1.93; O 3.14 7.78 3.07; C 3.00 3.00 1.93; O 3.14 3.14 3.07; C 9.48 5.46 1.63; O 9.40 5.46 2.80; C 0.00 2.85 1.95; O 0.00 2.91 3.10; C 10.91 8.07 1.95; O 10.91 8.01 3.10; C 5.46 5.46 1.97; O 5.46 5.46 3.12; C 7.91 7.91 1.93; O 7.78 7.78 3.07; C 7.91 3.01 1.93; O 7.77 3.14 3.07; C 5.46 9.48 1.63; O 5.46 9.40 2.80; C 2.84 0.00 1.95; O 2.91 0.00 3.10; C 5.46 1.43 1.63; O 5.46 1.51 2.80; C 10.91 0.00 1.99; O 10.91 0.00 3.14; C 8.07 0.00 1.95; O 8.01 0.00 3.10; C 1.43 5.46 1.63; O 1.51 5.46 2.80"}}, {"copies": 16, "per_nm²": 13.4, "each_further_copy_eV": {"rev-vdW-DF2": -1.3, "r²SCAN+rVV10": -1.53, "optB88-vdW": -1.18, "RPBE": -0.28, "range": "1.25 eV, 117% of their mean size (0.35 eV without RPBE)", "signs": "agree"}, "mean_of_all_copies_eV": {"rev-vdW-DF2": -1.94, "r²SCAN+rVV10": -2.17, "optB88-vdW": -1.88, "RPBE": -1.31}, "in_rev-vdW-DF2": {"copies_by_their_bonds": {"C to 2 Ir": 8, "C to 1 Ir": 8}, "bonds_to_the_slab_Å": {"C–Ir": "1.87 to 2.04"}, "to_the_nearest_other_copy_Å": "2.73", "mean_bader_charge_e": -0.15, "work_function_eV": 6.99, "largest_move_of_a_slab_atom_Å": 0.14, "the_last_copy_is_bonded": "C to 2 Ir", "the_last_copy's_wavenumbers_cm-1": "129 278 407 461 485 1856", "structure_Å": "C 2.73 4.09 1.66; O 2.73 4.09 2.83; C 10.91 5.46 1.95; O 10.91 5.45 3.10; C 2.73 6.82 1.66; O 2.73 6.82 2.83; C 5.46 8.19 1.95; O 5.46 8.18 3.10; C 8.19 9.55 1.66; O 8.19 9.55 2.83; C 10.91 2.73 1.95; O 10.91 2.73 3.10; C 8.19 4.09 1.66; O 8.19 4.09 2.83; C 2.73 1.36 1.66; O 2.73 1.36 2.83; C 0.00 8.18 1.95; O 0.00 8.18 3.10; C 2.73 9.55 1.66; O 2.73 9.55 2.83; C 8.19 6.82 1.66; O 8.19 6.82 2.83; C 10.91 10.91 1.95; O 10.91 10.91 3.10; C 5.46 10.91 1.95; O 5.46 10.91 3.10; C 5.46 5.46 1.95; O 5.46 5.45 3.10; C 5.46 2.73 1.95; O 5.46 2.73 3.10; C 8.19 1.36 1.66; O 8.19 1.36 2.83"}}, {"copies": 18, "per_nm²": 15.1, "each_further_copy_eV": {"rev-vdW-DF2": 1.19, "r²SCAN+rVV10": 1.04, "optB88-vdW": 1.39, "RPBE": 2.38, "range": "1.34 eV, 89% of their mean size (0.35 eV without RPBE)", "signs": "agree"}, "mean_of_all_copies_eV": {"rev-vdW-DF2": -1.59, "r²SCAN+rVV10": -1.82, "optB88-vdW": -1.51, "RPBE": -0.9}, "in_rev-vdW-DF2": {"copies_by_their_bonds": {"C to 2 Ir": 12, "C to 1 Ir": 6}, "bonds_to_the_slab_Å": {"C–Ir": "1.87 to 2.09"}, "to_the_nearest_other_copy_Å": "2.42 to 2.67", "mean_bader_charge_e": -0.15, "work_function_eV": 7.1, "largest_move_of_a_slab_atom_Å": 0.3, "the_last_copy_is_bonded": "C to 2 Ir", "the_last_copy's_wavenumbers_cm-1": "237 304 407 486 520 1871", "structure_Å": "C 3.94 2.73 1.71; O 3.95 2.73 2.88; C 2.73 8.19 1.93; O 2.73 8.19 3.08; C 5.84 4.22 1.67; O 6.01 4.26 2.83; C 10.53 4.22 1.67; O 10.36 4.26 2.83; C 2.73 0.19 1.90; O 2.73 0.29 3.05; C 5.07 9.68 1.67; O 4.90 9.72 2.83; C 0.38 9.68 1.67; O 0.55 9.72 2.83; C 5.84 1.23 1.67; O 6.01 1.20 2.83; C 10.53 1.24 1.67; O 10.36 1.20 2.83; C 6.97 8.18 1.71; O 6.96 8.18 2.88; C 9.40 8.19 1.71; O 9.41 8.18 2.88; C 8.19 5.65 1.90; O 8.19 5.75 3.05; C 8.19 2.73 1.93; O 8.19 2.73 3.08; C 8.19 10.72 1.90; O 8.19 10.62 3.05; C 1.52 2.73 1.71; O 1.50 2.73 2.88; C 2.73 5.26 1.90; O 2.73 5.16 3.05; C 0.38 6.69 1.67; O 0.56 6.65 2.83; C 5.07 6.69 1.67; O 4.90 6.65 2.83"}}, {"copies": 20, "per_nm²": 16.8, "each_further_copy_eV": {"rev-vdW-DF2": 1.58, "r²SCAN+rVV10": 1.42, "optB88-vdW": 1.79, "RPBE": 2.82, "range": "1.40 eV, 74% of their mean size (0.37 eV without RPBE)", "signs": "agree"}, "mean_of_all_copies_eV": {"rev-vdW-DF2": -1.27, "r²SCAN+rVV10": -1.49, "optB88-vdW": -1.18, "RPBE": -0.53}, "in_rev-vdW-DF2": {"copies_by_their_bonds": {"C to 2 Ir": 16, "C to 1 Ir": 4}, "bonds_to_the_slab_Å": {"C–Ir": "1.87 to 2.11"}, "to_the_nearest_other_copy_Å": "2.37 to 2.51", "mean_bader_charge_e": -0.15, "work_function_eV": 7.17, "largest_move_of_a_slab_atom_Å": 0.27, "the_last_copy_is_bonded": "C to 2 Ir", "the_last_copy's_wavenumbers_cm-1": "307 328 419 537 566 1897", "structure_Å": "C 8.66 9.55 1.70; O 8.81 9.55 2.86; C 2.25 1.36 1.70; O 2.10 1.36 2.86; C 4.27 2.73 1.68; O 4.26 2.73 2.84; C 4.27 8.19 1.68; O 4.26 8.19 2.84; C 2.25 4.09 1.70; O 2.10 4.09 2.86; C 8.66 1.37 1.70; O 8.81 1.36 2.86; C 0.00 5.46 1.91; O 0.00 5.46 3.06; C 6.64 2.73 1.68; O 6.65 2.73 2.84; C 0.00 2.73 1.91; O 0.00 2.73 3.06; C 6.64 5.46 1.68; O 6.65 5.46 2.84; C 4.27 10.91 1.68; O 4.26 10.91 2.84; C 8.66 4.09 1.70; O 8.81 4.09 2.86; C 10.91 8.19 1.91; O 10.91 8.19 3.06; C 6.64 8.19 1.68; O 6.65 8.19 2.84; C 4.27 5.46 1.68; O 4.26 5.46 2.84; C 8.66 6.82 1.70; O 8.81 6.82 2.86; C 6.64 0.00 1.68; O 6.65 0.00 2.84; C 10.91 0.00 1.91; O 10.91 0.00 3.06; C 2.25 9.55 1.70; O 2.10 9.55 2.86; C 2.25 6.82 1.70; O 2.10 6.82 2.86"}}, {"copies": 22, "per_nm²": 18.5, "mean_of_all_copies_eV": {"rev-vdW-DF2": -0.71, "r²SCAN+rVV10": -0.91, "optB88-vdW": -0.63, "RPBE": 0.05}, "in_rev-vdW-DF2": {"copies_by_their_bonds": {"C to 2 Ir": 15, "C to 1 Ir": 6, "C to 3 Ir": 1}, "bonds_to_the_slab_Å": {"C–Ir": "1.87 to 2.19"}, "to_the_nearest_other_copy_Å": "2.19 to 2.41", "mean_bader_charge_e": -0.15, "work_function_eV": 6.64, "largest_move_of_a_slab_atom_Å": 1.48, "the_last_copy_is_bonded": "C to 2 Ir", "the_last_copy's_wavenumbers_cm-1": "233 353 418 486 593 1806", "structure_Å": "C 10.06 6.11 2.02; O 10.34 6.48 3.09; C 5.58 8.32 2.40; O 5.51 8.38 3.54; C 6.26 5.46 2.04; O 5.94 5.60 3.17; C 2.96 9.63 1.54; O 3.11 9.56 2.70; C 10.85 3.99 1.63; O 10.83 4.00 2.80; C 1.62 5.62 1.55; O 1.71 5.66 2.71; C 0.29 1.71 1.70; O 0.38 1.78 2.86; C 7.56 9.71 1.54; O 7.39 9.84 2.69; C 9.72 8.57 1.56; O 9.78 8.86 2.69; C 7.00 1.49 1.27; O 7.00 1.37 2.46; C 4.05 5.02 1.39; O 3.93 4.83 2.54; C 8.32 5.07 3.43; O 8.36 5.01 4.56; C 2.87 1.14 1.69; O 2.93 1.00 2.85; C 3.75 7.39 1.62; O 3.57 7.13 2.75; C 1.21 8.03 1.53; O 1.21 8.00 2.70; C 2.44 3.24 2.26; O 2.29 3.29 3.39; C 9.32 0.32 1.69; O 9.22 0.47 2.84; C 7.88 7.25 2.16; O 7.83 7.52 3.30; C 5.14 2.78 2.08; O 5.08 2.76 3.23; C 5.18 -0.11 1.90; O 5.13 -0.01 3.04; C 0.62 10.40 2.26; O 0.81 10.36 3.38; C 8.51 3.27 1.87; O 8.68 2.85 2.95"}}], "denser_layers": "The search stopped once further copies bound over 3.5 eV more weakly than a lone one on PET-MAD. Beyond 16 in the cell further copies are unbound against CO(g) in every method, so those rows are forced packings. A real layer may saturate well before that, or take up more by rebuilding the face further.", "whether_the_methods_agree_on_further_copies": {"margin_eV": 0.05, "on_each_member's_sign": {"agree": 9, "disagree": 0}, "on_each_pair's_order": {"agree": 32, "disagree": 1, "too_close_to_tell": 3}}, "doubts": ["Some of these results are doubtful; see the notes after them."], "notes_on_the_results": {"doubts": ["With 22 in the cell, atoms of the slab move by up to 1.5 Å, which the listed structures don't show. So those energies include a lifting of atoms or a rebuilding of the face, which wasn't searched for itself. They can lie several eV a cell above the lowest, so no further copy's energy is listed between such a row and the next."]}, "run_times": ["a search for a fragment's layers with the learned potential PET-MAD (124 atoms): 4,478 s on 16 vCPUs (Intel Xeon).", "anneals by molecular dynamics, and relaxations with a learned potential, and not DFT, 10 runs (82 to 124 atoms): 94 to 129 s each on one shared H100.", "relaxations with a learned potential, and not DFT, 10 runs (82 to 124 atoms): 1 to 3 s each on one shared H100.", "rev-vdW-DF2 relaxation of a slab in our DFT code, 39 runs (80 to 124 atoms): 58 to 841 s each on 16 vCPUs (AMD EPYC, Intel Xeon).", "rev-vdW-DF2 single point on a slab in our DFT code, with a search for lower electronic states, 12 runs (80 to 124 atoms): 29 to 1,409 s each on 16 vCPUs (AMD EPYC, Intel Xeon).", "r²SCAN+rVV10 single point on a slab in our DFT code, with a search for lower electronic states, 11 runs (80 to 124 atoms): 193 to 1,083 s each on 16 vCPUs (AMD EPYC, Intel Xeon).", "optB88-vdW single point on a slab in our DFT code, with a search for lower electronic states, 11 runs (80 to 124 atoms): 49 to 379 s each on 16 vCPUs (AMD EPYC, Intel Xeon).", "RPBE single point on a slab in our DFT code, with a search for lower electronic states, 11 runs (80 to 124 atoms): 52 to 198 s each on 16 vCPUs (AMD EPYC, Intel Xeon).", "rev-vdW-DF2 force constants of an adsorbate by finite differences in our DFT code, 10 runs (82 to 124 atoms): 254 to 995 s each on 16 vCPUs (AMD EPYC, Intel Xeon)."]}